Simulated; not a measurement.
{"formula": "Mn3Ni12Sn", "space_group": "P4/mmm", "property": "orbital make-up of the electronic states", "method": {"name": "r²SCAN, with Löwdin's projections of the states", "program": "our DFT code", "known_error": "In our tests on 61 crystals, our DFT code and VASP agreed within 0.05 eV on a centre and 1 point on a share nine times in ten, but another choice of orbitals often changes a share by 10 to 60% of itself, and typically moves a centre by 0.1 eV, or by 0.3 for an early metal's d and 0.7 for a metal's p."}, "notes": ["Our DFT code projects the states on free atoms' orbitals, made orthogonal by Löwdin's method, and our own script averages over energy, so counts and shares are approximate.", "A shell's centre is the mean energy of the middle 80% of its filled states, over all its element's atoms, and its marks are the means around their 10% and 90% points. Its count includes its share of the bonds, so a formally empty shell has one too.", "Energies are from the Fermi level, and states are counted down to −12 eV, or −17 for Sn 5s and Sn 5p. A shell may have gaps between its marks, so its centre is a mean and needn't be a level. Weight in a distant band can pull a mark far out, and the centre too.", "Densities of states are of both spins, and are converged to about 5%, except beside narrow peaks and in dips. Those at the Fermi level are averaged over about 0.1 eV, so beside a steep edge they take in its tail.", "The rest of the states lies in shells that aren't named, such as most elements' outer s, or in no orbital, as between the atoms. Most metals' empty p shells aren't projected on, so their neighbours' counts and shares take in part of that weight.", "These states are calculated without spin–orbit coupling, which would split Sn 5p.", "The remaining notes are on the crystal's structure and ground state.", "r²SCAN can give a metal moments that are too large, or that the real one lacks, and can choose the wrong order."], "caution": "The crystal's structure or ground state is in some doubt; see the notes after the results.", "structure": {"cell": {"a": 3.6, "c": 14.261}, "sites": [["Mn", "1a", 0, 0, 0], ["Mn", "2g", 0, 0, 0.2441], ["Ni", "1c", 0.5, 0.5, 0], ["Ni", "1d", 0.5, 0.5, 0.5], ["Ni", "2h", 0.5, 0.5, 0.2457], ["Ni", "4i", 0, 0.5, 0.1223], ["Ni", "4i", 0, 0.5, 0.3666], ["Sn", "1b", 0, 0, 0.5]], "relaxed_in": "r²SCAN", "starting_structure": "a calculated one from the Alexandria database"}, "values": {"filled_shells": {"Mn 3d": {"electrons_per_atom": 5.7, "centre_eV": -2.56, "lower_mark_eV": -4.6, "upper_mark_eV": -0.8}, "Ni 3d": {"electrons_per_atom": 8.8, "centre_eV": -2.08, "lower_mark_eV": -3.9, "upper_mark_eV": -0.8}, "Sn 5s": {"electrons_per_atom": 1.5, "centre_eV": -8.72, "lower_mark_eV": -11.0, "upper_mark_eV": -3.1}, "Sn 5p": {"electrons_per_atom": 3.1, "centre_eV": -4.67, "lower_mark_eV": -7.4, "upper_mark_eV": -1.7}}, "states_at_the_fermi_level_per_eV_per_atom": 0.54, "mean_states_per_eV_per_atom_in_ranges_from_the_fermi_level": {"−1.5 to 0 eV": 1.9, "−0.3 to 0 eV": 0.49, "0 to 0.3 eV": 0.53, "0 to 1.5 eV": 0.43}, "shares_at_the_fermi_level_percent": {"Ni 3d": 74, "Mn 3d": 7, "Sn 5p": 3, "Sn 5s": 1, "the rest": 15}, "states_at_the_fermi_level_per_eV_per_atom_of_its_element": {"Mn 3d": 0.2, "Ni 3d": 0.54, "Sn 5s": 0.046, "Sn 5p": 0.25}}, "ground_state": {"method": "r²SCAN", "program": "our DFT code", "energy_above_hull_meV_per_atom": 12, "magnetic_order": "ferromagnetic", "kind_of_order_is_decided_in_this_method": false}, "notes_on_the_results": {"notes": ["Within 1.5 eV of the Fermi level the density of states, per eV and atom and averaged over about 0.1 eV, is highest (2.88) at −1.05 eV. Within 1.5 eV of the Fermi level it is lowest (0.28) at +0.85 eV.", "The remaining notes are on the crystal's structure and ground state.", "The magnetic order is undecided, since the lowest states are too close to rank with confidence."]}, "run_times": {"this_property": ["Our DFT code, r²SCAN single point with density of states (16 atoms, 300 k-points, 1,620-point k-mesh for the density of states, spin-polarised): 1.9 min on 16 vCPUs (Intel Xeon)."]}}